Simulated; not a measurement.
{"formula": "YOF", "space_group": "F-43m", "property": "spin–orbit splittings at the band edges", "method": {"name": "r²SCAN with spin–orbit coupling", "program": "dft", "known_error": "In our tests on 11 semiconductors with no atom heavier than tellurium, r²SCAN's split-off energies were typically 5% under the measured ones (in Carrier and Wei, arXiv:cond-mat/0403409), while its gaps are usually too narrow, and its spin splittings have had only one test against measurement (Sakano et al., arXiv:1205.3005)."}, "notes": ["The bands, and so the gap, were made self-consistent with spin–orbit coupling, with no atom moved.", "Coordinates of k are in the reciprocal axes of the conventional cell.", "The remaining notes are on the crystal's structure and ground state.", "The gap in r²SCAN is typically 20 to 30% too narrow, by our tests."], "structure": {"cell": {"a": 5.382}, "sites": [["Y", "4a", 0, 0, 0], ["O", "4c", 0.25, 0.25, 0.25], ["F", "4d", 0.75, 0.75, 0.75]], "relaxed_in": "r²SCAN", "starting_structure": "a calculated one from the Materials Project"}, "values": {"r²SCAN_gap_without_the_coupling_eV": 6.31, "r²SCAN_gap_with_the_coupling_eV": 6.29, "valence_top_at": "near k = (1, 0.17, 0.17)", "conduction_bottom_at": "X", "valence_spin_splitting_meV": 29, "conduction_spin_splitting_meV": 0, "conduction_spin_splitting_coefficient_α_eV_Å": "under 0.05"}, "measured": ["Measured on YOF (R-3m): band gap 7.2 eV (powder)."], "ground_state": {"method": "r²SCAN", "program": "dft", "energy_above_hull_meV_per_atom": 47, "magnetic_order": "none"}, "notes_on_the_results": {"notes": ["Without the coupling, neither edge is a threefold level that lies clear of the other bands, so no split-off energy is given.", "Spins at the valence edge: the band's two branches lie 29 meV apart. The edge is a valley away from the k-points at which time reversal makes them meet, so it has no linear coefficient.", "Spins at the conduction edge: the band's two branches lie within 1 meV of each other. Near X they have no splitting that is linear in k, or one with a coefficient under 0.05 eV Å.", "The remaining notes are on the crystal's structure and ground state.", "The crystal lies 47 meV per atom above another structure of this formula, a measured one (COD 2106385) in space group R-3m."]}, "run_times": {"this_property": ["r²SCAN+SOC single point with band energies (3 atoms, 6×6×6 k-mesh, with a search for the band edges over many further k-points): 7 s on 4 vCPUs (AMD EPYC)."]}}